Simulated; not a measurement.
{"formula": "Sm2ZrS5", "space_group": "Pnma", "property": "refractive index and optical absorption", "method": {"name": "r²SCAN by independent particles, moved to HSE06's gap, without excitons, local fields, phonons or spin–orbit coupling", "program": "our DFT code"}, "notes": ["The 4f electrons of Sm are held in the core, so every transition from or to them is missing, and the real crystal can absorb light below these onsets.", "The onsets share the error of HSE06's gap. In our tests on six semiconductors with 4f electrons in the core, HSE06's gap was narrower than the measured one, mostly an edge of absorption, by 0.35 eV on average and by up to 0.6.", "The remaining notes are on the crystal's structure and ground state.", "Sm is calculated as trivalent, with its 4f electrons held in the core, so their moment and levels are left out. Its PAW file is pslibrary's, regenerated with an added f projector that was set by agreement with VASP.", "Sm's empty 4f level may really lie below the conduction band, and narrow the gap.", "The gap in r²SCAN is typically 20 to 30% too narrow, by our tests."], "caution": "Some of these results are doubtful; see the notes after them.", "values": {"refractive_index_at_long_wavelengths": 2.81, "electronic_permittivity": 7.89, "refractive_index_at_589_nm": 3.07, "refractive_index_at_589_nm_by_polarisation": {"along a": 3.03, "along b": 3.15, "along c": 3.02}, "birefringence_at_long_wavelengths": 0.082, "birefringence_at_589_nm": 0.136, "abbe_number": null, "onset_of_direct_absorption_at_1_per_μm_eV": 2.45, "onset_above_band_gap_eV": 0.57, "onset_of_direct_absorption_at_10_per_μm_eV": 2.99, "direct_absorption_at_589_nm_per_μm": 0.12, "efficiency_of_an_ideal_solar_cell_0.5_μm_thick_by_direct_absorption_percent": 11.8}, "structure": {"cell": {"a": 11.648, "b": 7.893, "c": 7.342}, "sites": [["Sm", "8d", 0.1775, 0.0017, 0.0277], ["Zr", "4c", 0.4929, 0.25, 0.0761], ["S", "4c", 0.207, 0.25, 0.315], ["S", "4c", 0.3171, 0.25, 0.8368], ["S", "4c", 0.4962, 0.25, 0.4462], ["S", "8d", 0.09, 0.036, 0.6622]], "relaxed_in": "r²SCAN", "starting_structure": "a calculated one from the Materials Project"}, "ground_state": {"method": "r²SCAN", "program": "our DFT code", "energy_above_hull_meV_per_atom": 0, "magnetic_order_without_4f_moments": "none"}, "notes_on_the_results": {"notes": ["Every transition is moved up by 0.47 eV, which makes the least direct gap 1.88 eV, as in HSE06. That is also its band gap.", "The transition across r²SCAN's least direct gap, at Γ, is weak: its Kane energy 2|p|²/m is 0.06 eV, as a mean over polarisations (0.00 along a, 0.00 along b and 0.19 along c). The first transition at that point whose mean Kane energy is 1 eV or more lies 1.10 eV higher.", "Direct absorption that is under 1 per μm, but can still matter in a thick piece, begins at the least direct gap of 1.88 eV.", "Some polarisation reaches 1 per μm at 2.31 eV, and at 2.60 eV all of them do, a spread of 0.29 eV. By axis, it is first reached at 2.60 eV along a, 2.31 eV along b and 2.45 eV along c.", "Up to 9 eV, the mean ε₂, smoothed, has a peak of 13 at 5.5 eV.", "Light of 589 nm lies above the direct gap, so the index there is the real part of a complex one, which we haven't tested and which can change fast with the wavelength. The mean index rises by 0.2645 from 656 to 486 nm, for an Abbe number of 7.8, which doesn't count, since the crystal absorbs at or near those wavelengths.", "Sunlight (AM1.5G) offers 17.5 mA/cm² above the band gap of 1.88 eV, of which a film 500 nm thick on a mirror, with no reflection at its front, absorbs 8.2. With only the radiative loss of a perfect absorber with that gap, a film's efficiency would be 11.8%."], "on_the_method": {"known_error": "We have no test with 4f electrons held in the core, and in our tests on 54 other crystals with direct gaps over 1.2 eV, it missed the refractive index measured below the gap by 3% on average."}}, "run_times": {"this_property": ["Our DFT code, HSE06 single point with band energies (32 atoms, 24 k-points, bands at 1 k-point): 4.2 min on 32 vCPUs (AMD EPYC).", "Our DFT code, r²SCAN single point with independent-particle optics (32 atoms, 24 k-points, 188 empty bands): 8.2 min on 16 vCPUs (AMD EPYC).", "Our DFT code, r²SCAN single point with independent-particle optics (32 atoms, 24 k-points, 1 k-point for the optics, 105 empty bands): 64 s on 4 vCPUs (AMD EPYC).", "Together these used 4.5 vCPU-hours."]}}